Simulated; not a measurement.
{"formula": "RbK2AgO", "space_group": "P4/mmm", "property": "relaxed structure and formation energy", "method": {"name": "r²SCAN+rVV10", "program": "dft"}, "notes": ["A learned potential took the relaxation's first steps, and DFT finished it. No distortion of lower symmetry was looked for, except any that an order of spins or orbitals brings, so the crystal may be unstable against one.", "The hull is built from a list of measured and predicted phases of these elements, in the same method. Most of those were relaxed by a learned potential and then loosely by DFT, which in a few left the potential's cell as it was.", "In our tests the cohesive energies of 22 transition metals missed by 0.4 eV per atom on average, and a compound carries its elements' errors in proportion.", "The formation energy is relative to bcc Rb, bcc K, fcc Ag and O₂ molecules.", "Our list of phases has no other structure of this formula, so none was compared.", "r²SCAN+rVV10 puts Cu's and Ag's filled d levels too high, so such a compound's gap is typically 0.6 to 1.1 eV too narrow, and can close."], "caution": "Some of these results are doubtful; see the notes after them.", "structure": {"cell": {"a": 5.249, "c": 5.545}, "sites": [["Rb", "1a", 0, 0, 0], ["K", "2e", 0, 0.5, 0.5], ["Ag", "1c", 0.5, 0.5, 0], ["O", "1b", 0, 0, 0.5]], "relaxed_in": "r²SCAN+rVV10", "before_relaxation": {"source": "a calculated one from the Alexandria database", "space_group": "P4/mmm", "cell": {"a": 5.394, "c": 5.663}, "sites": [["Rb", "1a", 0, 0, 0], ["K", "2e", 0, 0.5, 0.5], ["Ag", "1c", 0.5, 0.5, 0], ["O", "1b", 0, 0, 0.5]]}}, "values": {"formation_energy_eV_per_atom": -0.613, "energy_above_hull_meV_per_atom": 115, "cohesive_energy_eV_per_atom": 2.35, "band_gap_eV": 0.41, "gap_is_direct": false, "least_direct_gap_eV": 0.53, "density_g_per_cm3": 3.12, "volume_Å3_per_atom": 30.56, "magnetic_order": "none", "dimensions_of_bonding": 3, "is_polar": false, "nearest_neighbours_Å": {"K–O": 2.62, "Rb–O": 2.77, "Rb–Ag": 3.71}, "neighbours": {"Rb": "2 O at 2.77 Å (180° apart) and 4 Ag at 3.71 Å", "K": "2 O at 2.62 Å (180° apart), 4 K at 3.71 Å, 4 Rb at 3.82 Å and 4 Ag at 3.82 Å", "Ag": "4 Rb at 3.71 Å and 8 K at 3.82 Å [cuboctahedron]", "O": "4 K at 2.62 Å and 2 Rb at 2.77 Å [OK₄Rb₂ octahedron]"}, "lowest_mixture_of_other_formulas": [{"formula": "K2O", "space_group": "Fm-3m", "share_of_atoms": 0.6, "formation_energy_eV_per_atom": -1.214, "structure_is_from": "the Materials Project"}, {"formula": "Ag", "share_of_atoms": 0.2}, {"formula": "Rb", "share_of_atoms": 0.2}], "energy_above_that_mixture_meV_per_atom": 115}, "notes_on_the_results": {"notes": ["With a gap as narrow as this crystal's, r²SCAN+rVV10 can put the wrong valley lowest, as it does in Ge.", "No moments survive from a start with parallel spins.", "The band gap is indirect, from Γ to Z. The least direct gap lies at X."], "on_the_method": {"known_error": "On compounds with a large volume per atom in our tests, it missed measured formation enthalpies by 0.06 eV per atom and volumes by 1.7% on average. Its competing phases and elements may have used any of our builds. Put on one zero, their energies agreed within 0.13 meV per atom in nine of ten, but about one magnetic run in fifty ended in another state."}}, "run_times": {"relaxation_and_ground_state": ["The learned potential PET-MAD, first guess at the structure, which DFT may not use (5 atoms): 10 s on 4 vCPUs (Intel Xeon).", "r²SCAN+rVV10 single point, 3 runs (5 atoms): from 10 s (250 k-points) to 14 s (54 k-points, spin-polarised) on 4 vCPUs (Intel Xeon), summing to 37 s.", "r²SCAN+rVV10 relaxation (5 atoms, 128 k-points, 4 steps): 13 s on 4 vCPUs (Intel Xeon).", "r²SCAN+rVV10 single point with band energies, 3 runs (5 atoms, 150 k-points): from 7 s (bands at 24 k-points) to 16 s (bands at 97 k-points) on 4 vCPUs (Intel Xeon), summing to 32 s.", "Together these used 6.1 vCPU-minutes."]}}